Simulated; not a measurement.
{"formula": "KTlSr2Br6", "space_group": "R3", "property": "Bader charges", "method": {"name": "r²SCAN+rVV10, with Bader's analysis of the density", "program": "our DFT code", "known_error": "In our tests on over 100 crystals, our DFT code's and VASP's mean charges of an element differed by 0.01 e in the median, and by about 0.3 e at most, in perchlorates, where our DFT code's match a calculation with all the electrons."}, "notes": ["A Bader charge is not an oxidation state: in a salt it's usually smaller, and in an alloy it also counts how the atoms share the space.", "Our own script averages the atoms' charges, and gives any maximum of the density on a bond between two like atoms of a non-metal or metalloid to those atoms.", "The values leave out spin–orbit coupling.", "The remaining notes are on the crystal's structure and ground state.", "Without spin–orbit coupling, the gap in r²SCAN+rVV10 of a halide of Tl or Pb is typically about 10% too narrow.", "With spin–orbit coupling a gap in r²SCAN+rVV10 is usually too narrow, so it needn't be nearer the real one than the gap without."], "structure": {"cell": {"a": 8.066, "c": 20.161}, "sites": [["K", "3a", 0, 0, 0], ["Tl", "3a", 0, 0, 0.5017], ["Sr", "3a", 0, 0, 0.2872], ["Sr", "3a", 0, 0, 0.7858], ["Br", "9b", 0.0197, 0.6191, 0.5477], ["Br", "9b", 0.0219, 0.3934, 0.0488]], "relaxed_in": "r²SCAN+rVV10", "starting_structure": "a calculated one from the Alexandria database"}, "values": {"mean_charges_e": {"K": 0.86, "Tl": 0.7, "Sr": 1.59, "Br": -0.79}, "mean_basin_volumes_Å3": {"K": 22.4, "Tl": 34.7, "Sr": 19.6, "Br": 45.0}}, "ground_state": {"method": "r²SCAN+rVV10", "program": "our DFT code", "energy_above_hull_meV_per_atom": 59, "magnetic_order": "none"}, "notes_on_the_results": {"notes": ["The basins leave out 3% of the cell, where the density is under 0.001 electrons per bohr³."]}, "run_times": {"this_property": ["Our DFT code, r²SCAN+rVV10 single point with Bader charges (10 atoms, 5×5×5 k-mesh): 22 s on 4 vCPUs (AMD EPYC)."]}}